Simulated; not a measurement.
{"formula": "BaYb2O4", "space_group": "Pnma", "property": "refractive index and optical absorption", "method": {"name": "r²SCAN by independent particles, moved to HSE06's gap, without excitons, local fields, phonons or spin–orbit coupling", "program": "dft", "known_error": "We have no test on compounds of ytterbium, and in our tests on 54 other crystals with direct gaps over 1.2 eV, it missed the refractive index measured below the gap by 3% on average."}, "notes": ["Spin–orbit coupling, which is left out, splits a partly filled f shell, and may change the gap and this spectrum markedly.", "The onsets share the error of HSE06's gap. We have no test on such magnets, and in our tests on 44 magnetic insulators of 3d metals HSE06 missed the measured gap by 0.7 eV on average.", "The remaining notes are on the crystal's structure and ground state.", "r²SCAN binds trivalent Yb too weakly, by about 0.6 eV for each Yb atom beyond its usual error, and divalent YbCl₂ by 0.4, in our tests against measurement. It also puts Yb's filled 4f levels too high, which narrows the gap of a compound of divalent Yb or closes it.", "The ground state's band edges weren't searched for again with spin–orbit coupling, so its gap with that may be too wide. The ground state's two gaps alone don't show whether spin–orbit coupling has inverted the bands.", "Beside the open 4f shell of trivalent Ce, Eu or Yb, the gap in r²SCAN usually opens at the 4f levels, and was 4 to 8 times too narrow in our tests on five oxides.", "With spin–orbit coupling a gap in r²SCAN is usually too narrow, unless the bands are inverted, so it needn't be nearer the real one than the gap without.", "r²SCAN can choose the wrong magnetic order, or give one to a crystal that really has none."], "caution": "Some of these results are doubtful; see the notes after them.", "values": {"refractive_index_at_long_wavelengths": 1.86, "electronic_permittivity": 3.48, "refractive_index_at_589_nm": 1.89, "refractive_index_at_589_nm_by_polarisation": {"along a": 1.87, "along b": 1.9, "along c": 1.88}, "birefringence_at_long_wavelengths": 0.029, "birefringence_at_589_nm": 0.03, "abbe_number": 56, "onset_of_direct_absorption_at_1_per_μm_eV": 4.73, "onset_above_band_gap_eV": 0.2, "onset_of_direct_absorption_at_10_per_μm_eV": 4.95, "direct_absorption_at_589_nm_per_μm": 0, "efficiency_of_an_ideal_solar_cell_0.5_μm_thick_by_direct_absorption_percent": 0.0}, "structure": {"cell": {"a": 10.287, "b": 3.401, "c": 11.982}, "sites": [["Ba", "4c", 0.2464, 0.25, 0.15], ["Yb", "4c", 0.0787, 0.25, 0.8921], ["Yb", "4c", 0.0723, 0.25, 0.389], ["O", "4c", 0.0692, 0.25, 0.5734], ["O", "4c", 0.2919, 0.25, 0.8424], ["O", "4c", 0.3862, 0.25, 0.5167], ["O", "4c", 0.4789, 0.25, 0.283]], "relaxed_in": "r²SCAN", "starting_structure": "a calculated one from the Materials Project"}, "ground_state": {"method": "r²SCAN", "program": "dft", "energy_above_hull_meV_per_atom": 0, "magnetic_order": "ferromagnetic", "kind_of_order_is_decided_in_this_method": false}, "notes_on_the_results": {"notes": ["The shift to HSE06's gap, of 4.02 eV, is probably set by d or f levels. It would then be false for the other transitions, and this spectrum far from the real one.", "Every transition is moved up by 4.02 eV, which makes the least direct gap 4.56 eV, as in HSE06. The band gap in HSE06 is 4.54 eV, and without phonons nothing is absorbed between the two.", "The transition across r²SCAN's least direct gap, at Γ, is forbidden or nearly so: its Kane energy 2|p|²/m is under 0.01 eV. No transition at that point up to 3.0 eV higher has a mean Kane energy of 1 eV.", "The polarisations' onsets lie close together: their spread, from where one reaches 1 per μm to where all do, is 0.06 eV.", "Up to 12 eV, the mean ε₂, smoothed by 0.1 eV, has peaks of 1.1 at 5.1 eV, 0.65 at 6.1 eV and 0.84 at 7.3 eV.", "The shift exceeds the gap that it corrects, so the strength of the absorption near the edge is uncertain. Where that absorption is strong, the index is uncertain too, even at long wavelengths. In a magnet one shift for all transitions is crude, and those within an ion's own shell, which colour many such crystals, are missing. r²SCAN misplaces the f levels of Yb, so the transitions from or to them are unreliable.", "The remaining notes are on the crystal's structure and ground state.", "Learned potentials relaxed some other structures of this formula and put them higher, and DFT didn't calculate them, so one may still be lower.", "The magnetic order is undecided, since the lowest states are too close to rank with confidence."]}, "run_times": {"this_property": ["HSE06 single point with band energies (28 atoms, 24 k-points, bands at 5 k-points, spin-polarised): 17 min on 32 vCPUs (AMD EPYC).", "r²SCAN single point with independent-particle optics, 2 runs (28 atoms, 96 k-points, spin-polarised): 5.3 min (1 k-point for the optics, 97 empty bands) and 37 min (148 empty bands, k·p interpolation between the k-points) on 16 vCPUs (AMD EPYC).", "Together these used 20 vCPU-hours."]}}